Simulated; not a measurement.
{"formula": "La10OSe14", "space_group": "I4_1/acd", "property": "relaxed structure and ground state", "method": {"name": "MS2", "program": "VASP 6.6.1", "in_general": "The crystal is relaxed with density functional theory in VASP, a plane-wave PAW code, using MS2, a meta-GGA functional, with spin. DFT starts from a learned potential's guess (PET-MAD or PET-OMat) where that lies near the starting structure, and from the starting structure too where the guess goes far. A few collinear magnetic orders are tried wherever a moment survives, and the relaxation keeps the starting symmetry unless such an order lowers it. All this is at 0 K, for perfectly ordered crystals, without zero-point energy, spin–orbit coupling, a Hubbard U or long-range dispersion forces. VASP gives the energies, forces and stresses, and our own optimiser moves the atoms and the cell, with the stress corrected for the finite cutoff. In our tests, runs on one structure settled in states up to 0.17 eV per atom apart, and volumes were up to 8% too small."}, "structure": {"origin_choice": 2, "cell": {"a": 15.891, "c": 21.014}, "sites": [["La", "16f", 0.1334, 0.3834, 0.125], ["La", "32g", 0.0046, 0.379, 0.3098], ["La", "32g", 0.1302, 0.0271, 0.0473], ["O", "8a", 0, 0.25, 0.375], ["Se", "16e", 0.3553, 0, 0.25], ["Se", "32g", 0.022, 0.1185, 0.5012], ["Se", "32g", 0.0388, 0.0707, 0.1719], ["Se", "32g", 0.1579, 0.0707, 0.9075]], "relaxed_in": "MS2", "starting_structure": "a measured one from the Crystallography Open Database", "before_relaxation": {"space_group": "I4_1/acd", "origin_choice": 2, "cell": {"a": 15.92, "c": 21.065}, "sites": [["La", "16f", 0.1333, 0.3833, 0.125], ["La", "32g", 0.0043, 0.3796, 0.3096], ["La", "32g", 0.13, 0.0269, 0.0472], ["O", "8a", 0, 0.25, 0.375], ["Se", "16e", 0.3552, 0, 0.25], ["Se", "32g", 0.0219, 0.1187, 0.5012], ["Se", "32g", 0.0391, 0.071, 0.1717], ["Se", "32g", 0.1578, 0.0705, 0.9073]]}}, "values": {"volume_Å3_per_atom": 26.53, "density_g_per_cm3": 6.28, "formation_energy_eV_per_atom": -2.265, "band_gap_eV": 1.79, "least_direct_gap_eV": 1.81, "magnetic_order": "none"}, "measured": ["The calculation began from the structure of COD 1508488 (Weber et al., Crystals, 2012, doi:10.3390/cryst2031136)."], "notes_on_the_results": {"notes": ["Relaxed La₁₀OSe₁₄: space group I4_1/acd, 100 atoms in the primitive cell, 26.53 Å³ per atom, 6.28 g/cm³", "Neighbours: La1 has 8 Se at 3.00 to 3.22 Å. La2 has 1 O at 2.47 Å and 7 Se at 2.93 to 3.47 Å [1 more Se at 4.05 Å]. La3 has 8 Se (7 at 2.98 to 3.10 and 1 at 3.57 Å) and 1 La at 3.87 Å. O has 4 La at 2.47 Å. Se1 has 6 La (2 at 3.01, 2 at 3.20 and 2 at 3.22 Å). Se2 has 5 La at 2.93 to 3.47 Å. Se3 has 5 La at 3.00 to 3.15 Å. Se4 has 6 La at 3.04 to 3.57 Å.", "Formation energy: −2.265 eV per atom, from double hcp La (space group P6_3/mmc), O₂ molecules and trigonal Se (space group P3_121).", "Magnetism: no moments survive from a start with parallel spins.", "Band gap (MS2): 1.79 eV, indirect, from Γ to a point near k = (0, 0, 0.33). At their nearest, the two edges' k-points lie 0.10 Å⁻¹ apart. The least direct gap is 1.81 eV, at Γ. Here k is in the reciprocal axes of the conventional cell."]}, "run_times": {"this_calculation": ["The learned potential PET-MAD, first guess at the structure, which DFT may not use (100 atoms): 20 s on 4 vCPUs (AMD EPYC).", "VASP, MS2 single point, 2 runs (100 atoms): 2.6 h (2×2×2 k-mesh) and 3.4 h (4 k-points, spin-polarised, light settings) on 16 vCPUs.", "The learned potential PET-OMat, finite-difference Hessian to precondition DFT's relaxation (100 atoms): 18 s on 4 vCPUs (AMD EPYC).", "VASP, MS2 relaxation (100 atoms, 4 k-points, 4 steps): 4.4 h on 16 vCPUs (Intel Xeon).", "VASP, MS2 single point with band energies, unfinished (100 atoms, 4 k-points): 6.0 h on 16 vCPUs (AMD EPYC).", "VASP, MS2 single point with band energies (100 atoms, 2×2×2 k-mesh, bands at 39 k-points): 9.8 h on 32 vCPUs (AMD EPYC).", "Together these used 576 vCPU-hours."]}}